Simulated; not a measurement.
{"guest": "Mo", "face": "NiAl(110)", "about": "Mo in place of Al, from the face inwards. That bears on whether it gathers at the face of a growing film of NiAl, or is buried in it. The face was cut from the crystal with a = 2.88 Å, with Al and Ni outermost.", "method": "Plane-wave PAW DFT in VASP 6.6.1, with its usual datasets at 450 eV. rev-vdW-DF2 made the structures, from the proposals of the learned potential PET-MAD. RPBE, BEEF-vdW and r²SCAN+rVV10 are single points on those, with all lengths scaled to each one's own lattice. The face is an ideal one, in a small cell with no other defect, and energies are electronic unless they say otherwise. The slab is Al36Ni36, 10.3 Å thick with its lowest 24 atoms held, in a cell of 0.70 nm² by 23.7 Å. Its k-mesh is 3×3 for structures and 4×4 shifted for energies, which are extrapolated from a Gaussian smearing of 0.2 eV, and have a dipole correction. The slab's runs have no spin, and each state was tested for a magnet from one start in rev-vdW-DF2. Against rev-vdW-DF2's, lengths are +1.3% in RPBE, +0.7% in BEEF-vdW, -0.7% in r²SCAN+rVV10. The guest is counted from solid Mo, and the atom that it replaces from solid Al, which needn't be in equilibrium with this compound.", "search": "One Al atom was replaced in each of 3 of its planes. At each site, PET-MAD relaxed 32 starts up to 1.5 Å off the site, and DFT the lowest one or two that stayed within 2.4 Å of it and left the other atoms on theirs. Any structure in which whole planes of the film had slid was set aside, even if lower, since these values are for the unfaulted film. The guest may be lower between the atoms, on top of the face, or where a neighbour has filled the site, none of which is sought here, and nor is any barrier.", "known_errors": ["Our check against measurements, mostly quoted ones, had only lone atoms in pure metals, with no halogen and only two on a lattice site. It added the interstitials' zero-point energies. For the deepest H's energy against the enthalpy of solution in the bulk, in 14 cases (H), rev-vdW-DF2 was off by a mean 0.11 eV (24% of their mean size), and by 21% in the changes between them, which met our mark. The first figure is 42% in RPBE, 52% in BEEF-vdW and 23% in r²SCAN+rVV10. For the face's state against the deepest, beside the enthalpy of segregation, in 15 cases (C, S, Si and H), rev-vdW-DF2 was off by a mean 0.29 eV (23% of their mean size), and by 56% in the changes between them, which missed our mark. The first figure is 25% in RPBE, 25% in BEEF-vdW and 30% in r²SCAN+rVV10. Those on a lattice site were off by 0.70 eV (50%) and 0.75 eV (79%), against measurements that we had marked beforehand as weak.", "In random samples, the differences between a case's states and tops moved by a mean 0.01 eV (1% of their mean size) and at most 0.10 eV, in 174 cases, with two more k-points each way in rev-vdW-DF2. Lone atoms' formation energies then moved by a mean 0.01 eV (1% of their mean size) and at most 0.14 eV, in 171 cases. The Bader charges' grid wasn't tested.", "Our DFT code, a second code with its own datasets, differed on the energies between states and tops by a mean 0.02 eV (1% of their mean size) and at most 0.14 eV, in 122 cases, and in r²SCAN+rVV10 by a mean 0.02 eV (1% of their mean size) and at most 0.15 eV, in 122 cases. It didn't repeat the formation energies.", "On lattice sites, a larger slab moved those differences in rev-vdW-DF2 by a mean 0.11 eV (13% of their mean size) and at most 0.53 eV, in 18 cases, and the formation energies by a mean 0.09 eV (5% of their mean size) and at most 0.59 eV, in 20 cases.", "Between the atoms, a larger slab moved those differences in rev-vdW-DF2 by a mean 0.08 eV (4% of their mean size) and at most 0.37 eV, in 9 cases, and the formation energies by a mean 0.05 eV (4% of their mean size) and at most 0.20 eV, in 9 cases.", "With three times the starts, on the same potential, 1 of 119 states and 1 of 15 tops were new or over 0.05 eV lower."], "sites": [{"site_under_the_outermost_atoms_Å": 0.0, "the_guest_lies": "in the site", "formation_energy_eV": {"rev-vdW-DF2": 2.45, "RPBE": 2.29, "BEEF-vdW": 2.38, "r²SCAN+rVV10": 2.52, "range": "0.23 eV, 10% of their mean size", "signs": "agree"}, "energy_over_that_at_4.2_Å_eV": {"rev-vdW-DF2": 0.14, "RPBE": 0.06, "BEEF-vdW": 0.05, "r²SCAN+rVV10": -0.01, "range": "0.15 eV, of values near zero", "signs": "too near zero to tell"}, "in_rev-vdW-DF2": {"move_off_the_site_Å": 0.0, "height_over_the_clean_face's_outermost_atoms_Å": 0.0, "nearest_neighbours_Å": {"Ni": [2.5, 2.5, 2.5, 2.5, 2.51, 2.51], "Al": [2.85, 2.85, 2.95, 2.95]}, "bader_charge_e": 0.37, "largest_move_of_a_film_atom_Å": 0.07, "it_and_its_neighbours_Å": "Mo 0.00 0.00 0.00; Ni -2.41 0.67 -0.18; Ni 1.46 2.03 -0.17; Ni -1.46 -2.03 -0.17; Ni 2.41 -0.67 -0.18; Ni -0.46 1.31 -2.10; Ni 0.46 -1.31 -2.10; Al 0.95 -2.69 0.03; Al -0.95 2.69 0.03; Al -1.93 -0.69 -2.12; Al 1.93 0.69 -2.12"}}, {"site_under_the_outermost_atoms_Å": 2.1, "the_guest_lies": "in the site", "formation_energy_eV": {"rev-vdW-DF2": 1.93, "RPBE": 1.86, "BEEF-vdW": 1.97, "r²SCAN+rVV10": 2.11, "range": "0.25 eV, 13% of their mean size", "signs": "agree"}, "energy_over_that_at_4.2_Å_eV": {"rev-vdW-DF2": -0.38, "RPBE": -0.37, "BEEF-vdW": -0.36, "r²SCAN+rVV10": -0.42, "range": "0.06 eV, 16% of their mean size", "signs": "agree"}, "in_rev-vdW-DF2": {"move_off_the_site_Å": 0.08, "height_over_the_clean_face's_outermost_atoms_Å": -2.05, "nearest_neighbours_Å": {"Ni": [2.41, 2.41, 2.51, 2.51, 2.51, 2.51, 2.56, 2.56], "Al": [2.89, 2.89, 2.91, 2.91, 2.92, 2.92]}, "bader_charge_e": 0.41, "largest_move_of_a_film_atom_Å": 0.07, "it_and_its_neighbours_Å": "Mo 0.00 0.00 -2.05; Ni -0.50 1.41 -0.16; Ni 0.50 -1.41 -0.16; Ni -1.43 -2.06 -2.14; Ni 1.43 2.06 -2.14; Ni -2.41 0.70 -2.13; Ni 2.41 -0.70 -2.13; Ni -0.48 1.38 -4.15; Ni 0.48 -1.38 -4.15; Al -1.93 -0.69 -0.01; Al 1.93 0.69 -0.01; Al 0.97 -2.74 -2.11; Al -0.97 2.74 -2.11; Al 1.91 0.67 -4.15; Al -1.91 -0.67 -4.15"}}, {"site_under_the_outermost_atoms_Å": 4.2, "the_guest_lies": "in the site", "formation_energy_eV": {"rev-vdW-DF2": 2.31, "RPBE": 2.23, "BEEF-vdW": 2.33, "r²SCAN+rVV10": 2.53, "range": "0.30 eV, 13% of their mean size", "signs": "agree"}, "in_rev-vdW-DF2": {"move_off_the_site_Å": 0.05, "height_over_the_clean_face's_outermost_atoms_Å": -4.12, "nearest_neighbours_Å": {"Ni": [2.49, 2.49, 2.52, 2.52, 2.52, 2.52, 2.53, 2.53], "Al": [2.88, 2.88, 2.88, 2.88, 2.9, 2.9]}, "bader_charge_e": 0.37, "largest_move_of_a_film_atom_Å": 0.06, "it_and_its_neighbours_Å": "Mo 0.00 0.00 -4.12; Ni 0.49 -1.37 -2.09; Ni -0.48 1.37 -2.09; Ni 2.42 -0.68 -4.13; Ni -2.42 0.68 -4.13; Ni 1.46 2.06 -4.14; Ni -1.46 -2.06 -4.14; Ni 0.47 -1.36 -6.20; Ni -0.47 1.36 -6.20; Al -1.92 -0.68 -2.09; Al 1.92 0.68 -2.09; Al 0.96 -2.72 -4.15; Al -0.96 2.72 -4.15; Al 1.92 0.67 -6.18; Al -1.92 -0.67 -6.18"}}], "run_times": ["rev-vdW-DF2 single points on a crystal at several volumes in VASP, 3 runs (1 to 2 atoms): 353 to 381 s each on 16 vCPUs (AMD EPYC).", "RPBE single points on a crystal at several volumes in VASP, 3 runs (1 to 2 atoms): 19 to 28 s each on 16 vCPUs (AMD EPYC).", "BEEF-vdW single points on a crystal at several volumes in VASP, 3 runs (1 to 2 atoms): 347 to 420 s each on 16 vCPUs (AMD EPYC).", "r²SCAN+rVV10 single points on a crystal at several volumes in VASP, 3 runs (1 to 2 atoms): 86 to 100 s each on 16 vCPUs (AMD EPYC).", "a search with the learned potential PET-MAD, 4 runs (72 atoms): 53 to 61 s each on 16 vCPUs (AMD EPYC, Intel Xeon).", "rev-vdW-DF2 relaxation of a slab in VASP, with the learned potential PET-MAD choosing the steps, 5 runs (72 atoms): 685 to 987 s each on 16 vCPUs (AMD EPYC).", "rev-vdW-DF2 single point on a slab in VASP, with Bader's charges by critic2, 4 runs (72 atoms): 453 to 748 s each on 16 vCPUs (AMD EPYC, Intel Xeon).", "RPBE, BEEF-vdW and r²SCAN+rVV10 single points on a slab in VASP, 4 runs (72 atoms): 1,695 to 2,790 s each on 16 vCPUs (AMD EPYC, Intel Xeon).", "rev-vdW-DF2 test for spin in VASP, 4 runs (72 atoms): 1,270 to 2,306 s each on 16 vCPUs (AMD EPYC, Intel Xeon)."]}